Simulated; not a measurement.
{"formula": "La4PdC", "space_group": "C2/c", "property": "plasma frequency and Fermi velocity", "method": {"name": "r²SCAN", "program": "The DFT code and BoltzTraP2 26.3.1", "known_error": "In our tests on 28 metals, its plasma frequencies missed the measured ones by 13% in the median and were mostly too high, most of all in the magnets Fe and FeSn, at 1.7 and 2.6 times the measured."}, "notes": ["BoltzTraP2 interpolated the bands from 3630 irreducible k-points. The sums over the Fermi surface are at 300 K, without spin–orbit coupling. The plasma frequency is Drude's, unscreened. All electrons are taken to have one mean free path λ, which isn't calculated. Correlations that make electrons heavier are left out.", "These are the figures of the magnetic order that is given, and can change much with that order."], "caution": "The crystal's structure or ground state is in some doubt; see the notes after the results.", "structure": {"cell": {"a": 8.198, "b": 14.821, "c": 6.701, "beta": 121.54}, "sites": [["La", "8f", 0.1582, 0.1975, 0.1697], ["La", "8f", 0.2361, 0.0466, 0.7086], ["Pd", "4e", 0, 0.6101, 0.25], ["C", "4e", 0, 0.0648, 0.25]], "relaxed_in": "r²SCAN", "starting_structure": "a calculated one from the Alexandria database"}, "values": {"plasma_frequency_eV": 1.81, "rms_fermi_velocity_1e5_m_per_s": 2.05, "resistivity_times_mean_free_path_1e-16_ohm_m2": 33.2, "lowest_plasma_frequency_eV": 1.66, "highest_plasma_frequency_eV": 1.99, "resistivity_times_mean_free_path_along_best_axis_1e-16_ohm_m2": 28.7, "resistivity_times_mean_free_path_along_worst_axis_1e-16_ohm_m2": 39.0, "spin_polarisation_of_current_percent": 13}, "ground_state": {"method": "r²SCAN", "program": "dft", "energy_above_hull_meV_per_atom": 91, "magnetic_order": "ferromagnetic", "kind_of_order_is_decided_in_this_method": false}, "notes_on_the_results": {"notes": ["The plasma frequency is 1.99 eV at 6° from the normal to the bc plane, 1.77 at 6° from c and 1.66 along b, with a root mean square of 1.81.", "The resistivity times λ is 28.7 × 10⁻¹⁶ Ω m² at 10° from the normal to the bc plane, 33.4 at 10° from c and 39.0 along b, with a harmonic mean of 33.2.", "The mean plasma frequency is 1.36 eV for the majority spin and 1.19 eV for the minority spin, which add in squares. In these sums the two spins have 0.52 and 0.34 states per eV and atom, with root-mean-square velocities of 1.98 and 2.14 × 10⁵ m/s. With one relaxation time, the current's spin polarisation is 13%, in favour of the majority spin.", "The remaining notes are on the crystal's structure and ground state.", "DFT often gives a metal weak moments that the real one lacks, so this one's may not be real."]}, "run_times": {"this_property": ["r²SCAN single point with band energies, 15 runs (12 atoms, 288 k-points, spin-polarised): from 68 s (bands at 320 k-points) to 2.4 min (bands at 605 k-points) on 16 vCPUs (AMD EPYC), summing to 27 min.", "BoltzTraP2, band interpolation and Boltzmann transport, 4 runs (12 atoms): from 4 s (17 bands, 76 irreducible k-points) to 11 s (18 bands, 1,285 irreducible k-points) on 4 vCPUs (AMD EPYC), summing to 24 s.", "BoltzTraP2, band interpolation and Boltzmann transport (12 atoms, 18 bands, 3,630 irreducible k-points): 40 s on 32 vCPUs (AMD EPYC).", "Together these used 7.7 vCPU-hours."]}}